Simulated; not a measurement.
{"formula": "RbIn5S8", "space_group": "C2/m", "property": "point defect", "of": {"defect": "S on In's site", "site": ["In", "4i", 0.2111, 0, 0.8389]}, "method": {"name": "HSE06 supercell at one k-point, with the atoms held where r²SCAN left them after a search in PBEsol, and corrected for its size", "program": "VASP 6.6.1, with our DFT code for the band gap and the permittivities, and pydefect 0.10.1 for the correction"}, "notes": ["Only the nearest neighbours are listed, so longer bonds may be left out.", "The remaining notes are on the crystal's structure and ground state.", "The gap in r²SCAN is typically 20 to 30% too narrow, by our tests."], "values": {"host_band_gap_eV": 2.33, "stable_charges": [1, -1], "transition_levels": [{"charges": "+1/-1", "above_valence_band_eV": 1.5, "below_conduction_band_eV": 0.83}]}, "structure": {"cell": {"a": 19.122, "b": 3.883, "c": 9.346, "beta": 103.11}, "sites": [["Rb", "2a", 0, 0, 0], ["In", "2d", 0, 0.5, 0.5], ["In", "4i", 0.1484, 0, 0.4224], ["In", "4i", 0.2111, 0, 0.8389], ["S", "4i", 0.0837, 0, 0.6313], ["S", "4i", 0.2634, 0, 0.3469], ["S", "4i", 0.3345, 0, 0.0209], ["S", "4i", 0.4264, 0, 0.705]], "relaxed_in": "r²SCAN", "starting_structure": "a calculated one from the Materials Project"}, "ground_state": {"method": "r²SCAN", "program": "our DFT code", "energy_above_hull_meV_per_atom": 0, "magnetic_order": "none"}, "notes_on_the_results": {"notes": ["Charges from +3 to −1 were calculated, in a supercell of 56 atoms whose images lie 11.2 Å apart. There, at one mean-value k-point, away from Γ, VASP relaxed 20 defect structures with PBEsol, and then, with r²SCAN, the best at each charge that the defect held. A relaxation stops, often at its first step in the second functional, once it is predicted to gain under 4 meV more in the first or 8 meV in the second, and that gain is counted. One that runs out of steps may have up to 50 meV left. The size correction (after Kumagai and Oba) uses a static permittivity of 16 to 29 by axis. Of three sites it is on the one that is lowest at a charge of +3, by 0.26 and 0.58 eV in PBEsol. Its other charges were started only there, and on another site its levels may differ.", "VASP then ran HSE06 on three of the defect's structures and on the perfect cell, with the atoms held. Those are the states that were stable in r²SCAN or might become so, and the hybrid hasn't tested any other charge. The valence-band top is the perfect cell's highest level, moved by r²SCAN's step from its k-point to the true top, and the gap of 2.3 eV is HSE06's by our DFT code.", "As the Fermi level rises through the gap, the defect's charge goes from +1 to −1. (+1/−1) lies 1.50 eV above the valence-band top and 0.83 eV below the conduction-band bottom. It takes more than one electron at once (negative U), and there the charge 0 lies 0.18 eV higher.", "Counting from the valence-band top, the study from r²SCAN's energies, in the same gap, has (+1/−1) at 1.46 eV.", "At a charge of +1, it has 3 S at 2.09 to 2.13 Å, where In had 6 S at 2.58 to 2.75 Å (of which 3 S are now 3.04 to 3.23 Å away), and lies 0.5 Å off the site. At a charge of −1, it has 2 S at 2.05 to 2.09 Å, where In had 6 S at 2.58 to 2.75 Å (of which 4 S are now 3.00 to 3.47 Å away), and lies 0.8 Å off the site."], "on_the_method": {"known_error": "This sort of defect wasn't checked systematically, but donors' levels deeper than 0.1 eV were 0.3 eV from measured ones on average, and anion vacancies' 0.5 eV."}}, "run_times": {"this_property": ["Our DFT code, r²SCAN single point (14 atoms, 24 k-points): 11 s on 4 vCPUs (Intel Xeon).", "Our DFT code, HSE06 single point with band energies (14 atoms, 36 k-points, bands at 3 k-points): 2.3 min on 16 vCPUs (Intel Xeon).", "Our DFT code, r²SCAN single point with band energies (14 atoms, 60 k-points, bands at 4 k-points): 16 s on 4 vCPUs (Intel Xeon).", "Our DFT code, r²SCAN DFPT Γ-point phonons, permittivity and Born charges with their ground state (14 atoms, 60 k-points, further k-points of its own for the field's response): 54 s on 16 vCPUs (AMD EPYC).", "Our DFT code, r²SCAN DFPT Γ-point phonons with their ground state (14 atoms, 192 k-points): 65 s on 16 vCPUs (AMD EPYC).", "pydefect, finite-size charge corrections, 21 runs: 2 to 3 s each on 4 vCPUs, summing to 44 s.", "Its runs, timed or not, include those on the perfect crystal, and the semilocal search for the defect's structures."]}}